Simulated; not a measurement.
{"formula": "Nb6MnRu", "space_group": "I4/mmm", "property": "altermagnetism and spin splitting", "method": {"name": "r²SCAN", "program": "dft", "known_error": "Its classing of a given order agreed with a second analysis for all 137 antiferromagnets in our tests, so it is as sure as the calculated order and structure."}, "notes": ["The remaining notes are on the crystal's structure and ground state.", "r²SCAN can give a metal moments that are too large, or that the real one lacks, and can choose the wrong order."], "structure": {"cell": {"a": 4.571, "c": 12.876}, "sites": [["Nb", "4e", 0, 0, 0.2468], ["Nb", "8g", 0, 0.5, 0.1219], ["Mn", "2a", 0, 0, 0], ["Ru", "2b", 0, 0, 0.5]], "relaxed_in": "r²SCAN", "starting_structure": "a calculated one from the Alexandria database"}, "values": {"is_altermagnet": false, "largest_spin_moment_within_a_sphere_μB": 2.96}, "ground_state": {"method": "r²SCAN", "program": "dft", "energy_above_hull_meV_per_atom": 55, "magnetic_order": "antiferromagnetic"}, "notes_on_the_results": {"notes": ["In the calculated order, spins are parallel out to 6.47 Å, and opposed in all of the Mn–Mn pairs at 7.20 Å and in none at 9.14 Å. The real crystal's pattern can be another.", "It isn't an altermagnet, since a translation takes one spin's atoms to the other's, which makes the two spins' bands the same at every k-point. None of the orders that were searched is one."]}}